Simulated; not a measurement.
{"formula": "TiMnAs", "space_group": "P-62m", "property": "electric field gradients and quadrupole couplings", "method": {"name": "r²SCAN", "program": "dft", "known_error": "In our tests on 74 crystals, none a known magnet or with a U, 83 quadrupole couplings lay typically 10% from the measured ones, but small ones can be far off, and in four salts with nearly degenerate d orbitals Fe's Mössbauer splittings were mostly 1.6 to 3 times too large."}, "notes": ["The gradients are for atoms at rest. Vzz is the tensor's principal value of largest size. A coupling is the size of eQVzz/h, for the isotope's tabulated quadrupole moment Q (Stone, IAEA, INDC(NDS)-0833, 2021). A site's number counts its element's sites in the structure's order.", "The remaining notes are on the crystal's structure and ground state.", "r²SCAN can give a metal moments that are too large, or that the real one lacks, and can choose the wrong order.", "r²SCAN's large moments on Mn made several metals' volumes over 5% too large in our tests."], "caution": "Some of these results are doubtful; see the notes after them.", "structure": {"cell": {"a": 6.561, "c": 3.543}, "sites": [["Ti", "3f", 0.4104, 0, 0], ["Mn", "3g", 0.7452, 0, 0.5], ["As", "1a", 0, 0, 0], ["As", "2d", "1/3", "2/3", 0.5]], "relaxed_in": "r²SCAN", "starting_structure": "a calculated one from the Materials Project"}, "values": {"sites": {"Ti": {"Vzz_1e21_V_per_m2": -2.29, "asymmetry": 0.32, "isotope": "49Ti", "quadrupole_coupling_size_MHz": 13.7, "highest_NQR_line_MHz": 2.9}, "Mn": {"Vzz_1e21_V_per_m2": -0.7, "asymmetry": 0.11, "isotope": "55Mn", "quadrupole_coupling_size_MHz": 5.57, "highest_NQR_line_MHz": 1.67}, "As1": {"Vzz_1e21_V_per_m2": -3.67, "asymmetry": 0.06, "Vzz_axis": "along c", "isotope": "75As", "quadrupole_coupling_size_MHz": 27.6, "highest_NQR_line_MHz": 13.8}, "As2": {"Vzz_1e21_V_per_m2": -2.87, "asymmetry": 0.48, "Vzz_axis": "along c", "isotope": "75As", "quadrupole_coupling_size_MHz": 21.6, "highest_NQR_line_MHz": 11.2}}}, "ground_state": {"method": "r²SCAN", "program": "dft", "energy_above_hull_meV_per_atom": 25, "magnetic_order": "ferrimagnetic", "kind_of_order_is_decided_in_this_method": false}, "notes_on_the_results": {"notes": ["By Löwdin's projections, As1's p orbital along the axis of Vzz holds 1.38 electrons, and the two across it 1.36 each on average; As2's p orbital along the axis of Vzz holds 1.35 electrons, and the two across it 1.34 each on average. These counts move charge from anions to cations, so they compare only between sites with like neighbours, and to about 0.03 electron. In our tests an imbalance of under 0.2 electron followed the gradient poorly.", "At Ti and Mn, a coarser mesh of k-points may change the gradient by up to a quarter, or by 0.04 × 10²¹ V/m² where it is small.", "The gradients are those of the magnetic state, whose order, uneven filling of the orbitals or slight distortion can give a site a gradient or an asymmetry that the structure's symmetry forbids. Where it makes a site's atoms differ, the largest is given. Vzz runs from −2.29 to −1.83 at Ti and from −0.70 to −0.55 at Mn. An NQR line leaves out the hyperfine field of that order, which would split it.", "The remaining notes are on the crystal's structure and ground state.", "The crystal lies 25 meV per atom above another structure of this formula, one built by analogy with a form of TiNiAs, in space group Pnma.", "The magnetic order is undecided, since the lowest states are too close to rank with confidence.", "In its magnetic order, a distortion strains the crystal by up to 0.3% and shifts atoms by up to 0.03 Å, which is averaged out in the structure that is given."]}, "run_times": {"this_property": ["r²SCAN single point with electric field gradients, 2 runs (9 atoms, spin-polarised): 2.0 min (1,500 k-points) and 3.8 min (3,120 k-points) on 16 vCPUs (AMD EPYC).", "r²SCAN single point (9 atoms, 896 k-points, spin-polarised): 1.7 min on 16 vCPUs (AMD EPYC).", "Together these used 2.0 vCPU-hours."]}}